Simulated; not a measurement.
{"formula": "WMo3Se2S6", "space_group": "P-6m2", "property": "relaxed structure and formation energy", "method": {"name": "r²SCAN+rVV10", "program": "dft", "known_error": "On layered crystals in our tests, it missed measured formation enthalpies by 0.08 eV per atom and volumes by 1.9% on average. Its competing phases and elements may have used one too. Put on one zero, their energies agreed within 0.13 meV per atom in nine of ten, but about one magnetic run in fifty ended in another state."}, "notes": ["The values with spin–orbit coupling rest on a further run, with no atom moved. All the others leave it out.", "The hull is built from a list of measured and predicted phases of these elements, in the same method. Most of those were relaxed by a learned potential and then loosely by DFT, which in a few left the potential's cell as it was.", "In our tests the cohesive energies of 22 transition metals missed by 0.4 eV per atom on average, and a compound carries its elements' errors in proportion.", "A label such as Mo1 counts that element's sites, in the structure's order.", "The formation energy is relative to bcc W, bcc Mo, trigonal Se and orthorhombic S₈."], "caution": "Some of these results are doubtful; see the notes after them.", "values": {"formation_energy_eV_per_atom": -0.904, "energy_above_hull_meV_per_atom": 10, "cohesive_energy_eV_per_atom": 5.09, "band_gap_eV": 0.81, "gap_is_direct": false, "least_direct_gap_eV": 0.99, "density_g_per_cm3": 6.09, "volume_Å3_per_atom": 18.69, "magnetic_order": "none", "formation_energy_with_spin_orbit_eV_per_atom": -0.896, "band_gap_with_spin_orbit_eV": 0.8, "least_direct_gap_with_spin_orbit_eV": 0.89, "dimensions_of_bonding": 2, "is_polar": false, "nearest_neighbours_Å": {"Mo–S": 2.41, "W–S": 2.41, "Mo–Se": 2.51}, "neighbours": {"W": "6 S at 2.41 Å and 6 W at 3.20 Å [WS₆ trigonal prism]", "Mo1": "6 Se at 2.51 Å and 6 Mo at 3.20 Å [MoSe₆ trigonal prism]", "Mo2": "6 S at 2.41 Å and 6 Mo at 3.20 Å [MoS₆ trigonal prism]", "Se": "3 Mo at 2.51 Å", "S1 and S2": "3 Mo at 2.41 Å", "S3": "3 W at 2.41 Å"}, "lowest_mixture_of_other_formulas": [{"formula": "MoS2", "space_group": "P6_3/mmc", "share_of_atoms": 0.375, "formation_energy_eV_per_atom": -0.991, "structure_is_from": "the Materials Project"}, {"formula": "Mo3Se4S2", "space_group": "Cmcm", "share_of_atoms": 0.375, "formation_energy_eV_per_atom": -0.834, "structure_is_from": "our own calculations"}, {"formula": "WS2", "space_group": "P6_3/mmc", "share_of_atoms": 0.25, "formation_energy_eV_per_atom": -0.916, "structure_is_from": "the Materials Project"}], "energy_above_that_mixture_meV_per_atom": 10}, "structure": {"cell": {"a": 3.203, "c": 25.239}, "sites": [["W", "1a", 0, 0, 0], ["Mo", "1b", 0, 0, 0.5], ["Mo", "2h", "1/3", "2/3", 0.2459], ["Se", "2h", "1/3", "2/3", 0.4329], ["S", "2g", 0, 0, 0.1846], ["S", "2g", 0, 0, 0.3072], ["S", "2h", "1/3", "2/3", 0.0615]], "relaxed_in": "r²SCAN+rVV10", "before_relaxation": {"source": "a calculated one from the Alexandria database", "space_group": "P3m1", "cell": {"a": 3.221, "c": 28.471}, "sites": [["W", "1a", 0, 0, 0], ["Mo", "1a", 0, 0, 0.4976], ["Mo", "1b", "1/3", "2/3", 0.2464], ["Mo", "1b", "1/3", "2/3", 0.7551], ["Se", "1b", "1/3", "2/3", 0.4374], ["Se", "1b", "1/3", "2/3", 0.5577], ["S", "1a", 0, 0, 0.1917], ["S", "1a", 0, 0, 0.301], ["S", "1a", 0, 0, 0.7005], ["S", "1a", 0, 0, 0.8097], ["S", "1b", "1/3", "2/3", 0.0549], ["S", "1b", "1/3", "2/3", 0.9451]]}}, "notes_on_the_results": {"notes": ["DFT reaches this structure both by itself and after a learned potential has taken the relaxation's first steps. No distortion of lower symmetry was looked for, except any that an order of spins or orbitals brings, so the crystal may be unstable against one.", "The crystal's relaxation began in space group P3m1 with 12 atoms in the primitive cell, and ended within 0.03 Å of the higher symmetry of space group P-6m2.", "Through its 6 S, W shares edges with 6 W. Through its 6 Se, Mo1 shares edges with 6 Mo. Through its 6 S, Mo2 shares edges with 6 Mo.", "The strongest bonds, judged by their lengths, form layers, and the shortest contact between those is S–S at 3.62 Å.", "Another structure of this formula, one from the Materials Project in space group P3m1, is level with the crystal, and has nearly the same volume.", "No moments survive from a start with parallel spins.", "The band gap is indirect, from Γ to K. The least direct gap lies at K.", "At its size, the gap in r²SCAN+rVV10 is typically 20 to 40% too narrow, by our tests, and can be under half the real one."]}, "run_times": {"relaxation_and_ground_state": ["The learned potential PET-MAD, first guess at the structure, which DFT may not use (12 atoms): 13 s on 4 vCPUs (Intel Xeon).", "r²SCAN+rVV10 single point, 3 runs (12 atoms): from 12 s (64 k-points) to 20 s (49 k-points, spin-polarised) on 4 vCPUs (AMD EPYC), summing to 52 s.", "r²SCAN+rVV10 relaxation, 3 runs (12 atoms): from 19 s (36 k-points, 6 steps) to 23 s (49 k-points, 7 steps) on 4 vCPUs (AMD EPYC), summing to 63 s.", "r²SCAN+rVV10 relaxation (12 atoms, 225 k-points, 2 steps): 10 s on 16 vCPUs (AMD EPYC).", "r²SCAN+rVV10 single point with band energies (12 atoms, 200 k-points, bands at 91 k-points): 10 s on 16 vCPUs (AMD EPYC).", "r²SCAN+rVV10 single point with band energies (12 atoms, 200 k-points, bands at 13 k-points): 21 s on 4 vCPUs (AMD EPYC).", "r²SCAN+rVV10+SOC single point with band energies (12 atoms, 64 k-points, bands at 9 k-points): 14 s on 16 vCPUs (AMD EPYC).", "Together these used 19 vCPU-minutes."]}}